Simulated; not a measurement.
{"formula": "K2PbUO6", "space_group": "Fm-3m", "property": "refractive index and optical absorption", "method": {"name": "r²SCAN by independent particles, moved to HSE06's gap, without excitons, local fields, phonons or spin–orbit coupling", "program": "dft", "known_error": "In our tests on 54 crystals with direct gaps over 1.2 eV, it missed the refractive index measured below the gap by 3% on average, while Abbe numbers were about a quarter too high, and absorption near the edge was often only half the measured."}, "notes": ["The onsets share the error of HSE06's gap. In our three tests on gaps that end in an empty f level, HSE06 without spin–orbit coupling lay 0 to 1.1 eV above the measured optical gap.", "The remaining notes are on the crystal's structure and ground state.", "Where empty 5f levels set the gap, that in r²SCAN can be far narrower than a hybrid functional's, and we haven't tested it against measurement.", "With spin–orbit coupling a gap in r²SCAN is usually too narrow, so it needn't be nearer the real one than the gap without."], "caution": "Some of these results are doubtful; see the notes after them.", "structure": {"cell": {"a": 8.482}, "sites": [["K", "8c", 0.25, 0.25, 0.25], ["Pb", "4a", 0, 0, 0], ["U", "4b", 0.5, 0.5, 0.5], ["O", "24e", 0.2561, 0, 0]], "relaxed_in": "r²SCAN", "starting_structure": "a calculated one from the Alexandria database"}, "values": {"refractive_index_at_long_wavelengths": 2.16, "electronic_permittivity": 4.66, "refractive_index_at_589_nm": 2.27, "abbe_number": 12, "onset_of_direct_absorption_at_1_per_μm_eV": 3.19, "onset_above_band_gap_eV": 0.07, "onset_of_direct_absorption_at_10_per_μm_eV": 3.47, "direct_absorption_at_589_nm_per_μm": 0, "efficiency_of_an_ideal_solar_cell_0.5_μm_thick_by_direct_absorption_percent": 2.9}, "ground_state": {"method": "r²SCAN", "program": "dft", "energy_above_hull_meV_per_atom": 0, "magnetic_order": "none"}, "notes_on_the_results": {"notes": ["Every transition is moved up by 0.89 eV, which makes the least direct gap 3.12 eV, as in HSE06. That is also its band gap.", "The transition across r²SCAN's least direct gap, at L, is forbidden or nearly so: its Kane energy 2|p|²/m is under 0.01 eV. The first transition at that point whose mean Kane energy is 1 eV or more lies 2.54 eV higher.", "Up to 10 eV, the mean ε₂, smoothed by 0.1 eV, has 5 peaks, of which the lowest in energy and the most prominent are 2.1 at 3.6 eV, 5.6 at 4.2 eV, 7.4 at 5.7 eV and 6.9 at 6.6 eV.", "Sunlight (AM1.5G) offers 1.3 mA/cm² above the band gap of 3.12 eV, of which a film 500 nm thick on a mirror, with no reflection at its front, absorbs 1.1. With only the radiative loss of a perfect absorber with that gap, a film's efficiency would be 2.9%.", "With an empty 5f shell, the real absorption can begin far under HSE06's gap. UO₃'s begins about 1 eV under it (Wei et al., Chem. Sci. 16, 6744, 2025), and uranyl salts absorb from 2.5 eV (Skrodzki et al., Sci. Rep. 8, 11629, 2018), though our HSE06 gives UO₂F₂ a gap of 5.0 eV. If p, d or f levels of Pb and uranium form a band edge, spin–orbit coupling mixes them, which can brighten a weak or forbidden transition, though not one that parity forbids. r²SCAN misplaces the f levels of uranium, so the transitions from or to them are unreliable.", "Spin–orbit coupling, which is left out, narrows the least direct gap by 0.32 eV, and may move the onsets by as much. A solar cell's efficiency could be far from this one."]}, "run_times": {"this_property": ["HSE06 single point (10 atoms, 4×4×4 k-mesh): 19 s on 16 vCPUs (AMD EPYC).", "r²SCAN single point with independent-particle optics (10 atoms, 5×5×5 k-mesh, 86 bands, k·p interpolation between the k-points): 17 s on 4 vCPUs (AMD EPYC).", "r²SCAN single point with independent-particle optics (10 atoms, 5×5×5 k-mesh, 1 k-point for the optics, 28 empty bands): 6 s on 4 vCPUs (AMD EPYC).", "Together these used 6.6 vCPU-minutes."]}}